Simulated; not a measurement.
{"formula": "Au2SbS2", "space_group": "C2/m", "property": "Seebeck coefficient against doping and temperature", "of": {"carriers": "holes"}, "method": {"name": "Boltzmann equation at a constant relaxation time, on HSE06's bands with spin–orbit coupling, as our own script fitted them to its levels and r²SCAN's", "program": "The DFT code and BoltzTraP2 26.3.1", "known_error": "In our tests on 16 doped crystals with gaps under 1 eV in r²SCAN, it missed 66 measured coefficients by 20 μV/K in the median, and nine in ten by under 70."}, "notes": ["BoltzTraP2 interpolated the bands from 753 k-points that symmetry leaves distinct, and misses further points near the edges by about 1 meV.", "Each mass is that of one parabolic band with as many holes and the same conductivity or Seebeck coefficient. Those are of the holes alone, and count the undoped crystal's own among them.", "The values without an axis are for grains of all orientations side by side. In so low a symmetry the axes are the conductivity's principal ones, which are found anew at each doping and temperature.", "While one sign of carrier conducts, the coefficient depends on how the relaxation time changes with energy, and not on its length. The second set of values has scattering in proportion to the density of states, which in doped crystals missed measurements by more, nearly always falling short, and sometimes had the wrong sign.", "Doping only moves the Fermi level in the static crystal's bands, which is crude at 10²¹ per cm³. Phonon drag and polarons are left out, and whether the crystal can be so doped or so heated isn't calculated.", "The remaining notes are on the crystal's structure and ground state.", "Without spin–orbit coupling, a narrow gap in r²SCAN+rVV10 of a compound of Sb, Te, Hg or Tl can be too wide as well as too narrow."], "caution": "Some of these results are doubtful; see the notes after them.", "structure": {"cell": {"a": 6.506, "b": 14.528, "c": 5.139, "beta": 94.18}, "sites": [["Au", "4e", 0.25, 0.25, 0], ["Au", "4h", 0, 0.1323, 0.5], ["Sb", "4i", 0.2101, 0, 0.9407], ["S", "8j", 0.2046, 0.3746, 0.7256]], "relaxed_in": "r²SCAN+rVV10", "starting_structure": "a calculated one, made by putting other elements into a structure from the Materials Project or the Crystallography Open Database and relaxing it with the learned potential PET-OMat"}, "values": {"net_doping_per_cm3": [1e+18, 1e+19, 1e+20, 1e+21], "seebeck_coefficient_microvolt_per_K": {"300 K": [515, 324, 175, 86], "600 K": [679, 482, 296, 140], "900 K": [658, 548, 354, 171]}, "seebeck_coefficient_with_scattering_by_density_of_states_microvolt_per_K": {"300 K": [413, 220, 62, 22], "600 K": [545, 349, 166, 64], "900 K": [335, 432, 245, 103]}, "seebeck_coefficient_by_axis_microvolt_per_K": {"best conducting": {"300 K": [521, 331, 196, 96], "600 K": [700, 502, 313, 142], "900 K": [629, 552, 357, 165]}, "second": {"300 K": [506, 313, 154, 46], "600 K": [641, 444, 256, 164], "900 K": [716, 520, 326, 197]}, "third": {"300 K": [518, 323, 156, 101], "600 K": [677, 480, 298, 110], "900 K": [683, 566, 373, 159]}}, "conductivity_over_relaxation_time_1e18_per_ohm_m_s": {"300 K": [0.026, 0.26, 2.2, 18], "600 K": [0.02, 0.2, 1.9, 16], "900 K": [0.017, 0.16, 1.6, 14]}, "conductivity_over_relaxation_time_by_axis_1e18_per_ohm_m_s": {"best conducting": {"300 K": [0.037, 0.36, 3.3, 33], "600 K": [0.032, 0.31, 3.1, 29], "900 K": [0.03, 0.28, 2.7, 25]}, "second": {"300 K": [0.026, 0.25, 2.1, 11], "600 K": [0.016, 0.15, 1.4, 9.3], "900 K": [0.011, 0.11, 1.0, 9.2]}, "third": {"300 K": [0.017, 0.16, 1.3, 9.2], "600 K": [0.012, 0.12, 1.1, 9.2], "900 K": [0.011, 0.1, 0.98, 8.1]}}, "undoped_seebeck_coefficient_microvolt_per_K": {"600 K": -690, "900 K": -502}, "undoped_seebeck_coefficient_with_scattering_by_density_of_states_microvolt_per_K": {"600 K": -929, "900 K": -699}, "undoped_seebeck_coefficient_by_axis_microvolt_per_K": {"best conducting": {"600 K": -816, "900 K": -578}, "second": {"600 K": -676, "900 K": -459}, "third": {"600 K": 1101, "900 K": 807}}, "undoped_conductivity_over_relaxation_time_1e18_per_ohm_m_s": {"600 K": 0.00012, "900 K": 0.01}, "undoped_conductivity_over_relaxation_time_by_axis_1e18_per_ohm_m_s": {"best conducting": {"600 K": 0.00027, "900 K": 0.024}, "second": {"600 K": 6.8e-05, "900 K": 0.0058}, "third": {"600 K": 1.8e-05, "900 K": 0.0012}}, "undoped_carriers_of_each_sign_per_cm3": {"600 K": 1100000000000000.0, "900 K": 1e+17}, "fermi_level_below_the_valence_band_top_eV": {"300 K": [-0.08, -0.02, 0.05, 0.18], "600 K": [-0.25, -0.13, -0.01, 0.15], "900 K": [-0.45, -0.28, -0.09, 0.12]}, "conductivity_mass_in_electron_masses": {"300 K": [1.1, 1.1, 1.3, 1.6], "600 K": [1.4, 1.4, 1.5, 1.8], "900 K": [1.7, 1.7, 1.8, 2.0]}, "seebeck_mass_in_electron_masses": {"300 K": [1.2, 1.2, 1.7, 3.0], "600 K": [2.1, 2.1, 2.3, 2.8], "900 K": [2.4, 2.4, 2.4, 2.5]}, "highest_power_factor_over_relaxation_time_1e10_W_per_m_K2_s": {"300 K": 13, "600 K": 31, "900 K": 41}, "doping_at_that_power_factor_per_cm3": {"300 K": 1e+21, "600 K": 1e+21, "900 K": 1e+21}, "seebeck_coefficient_at_that_power_factor_microvolt_per_K": {"300 K": 86, "600 K": 142, "900 K": 171}, "with_a_coefficient_of_at_least_100_microvolt_per_K": {"highest_power_factor_over_relaxation_time_1e10_W_per_m_K2_s": {"300 K": 13}, "doping_at_that_power_factor_per_cm3": {"300 K": 7e+20}, "seebeck_coefficient_at_that_power_factor_microvolt_per_K": {"300 K": 100}}, "gap_of_these_bands_eV": 1.18}, "ground_state": {"method": "r²SCAN+rVV10", "program": "dft", "energy_above_hull_meV_per_atom": 34, "magnetic_order": "none"}, "notes_on_the_results": {"notes": ["The bands are r²SCAN's, corrected by a fit to HSE06's own levels at 39 k-points. Near the edges the fit misses a point that is left out of it by about 6 meV, on average.", "The bands have a gap of 1.18 eV, against a gap of 0.72 eV in r²SCAN with spin–orbit coupling.", "Within 0.3 eV of their top, the valence bands have maxima at the zone-boundary point k = (0, 0, 0.5) (one valley) and at the zone-boundary point k = (0, 0, 0.5) (one valley, 0.22 eV lower). Here k is in the reciprocal axes of the conventional cell. Valleys with a barrier of under 15 meV between them count as one.", "The undoped crystal's own electrons and holes change the coefficient by 10 μV/K or more up to 10¹⁸ per cm³ at 900 K, and the second set's often at heavier doping and lower temperature too. Those values hang on the gap, and on giving electrons and holes the same relaxation time.", "The undoped values hang on the gap, and the coefficient above all on the assumption that electrons and holes have the same relaxation time. At 600 K they hold only for a perfect crystal, since a real one's defects can outnumber so few carriers. At 600 K the coefficient can be tens of μV/K off, since the sums count no state over 18 kT from the Fermi level. At 300 K the gap is too wide for the sums to give them.", "The highest power factor is sought among the dopings of 10¹⁷ to 10²¹ per cm³ that give the coefficient the carriers' own sign, and leave the Fermi level within 0.5 eV of the gap. At 300 and 900 K it is still rising at one of those limits. At 300 K its coefficient is under 100 μV/K in size, so the carriers' own conduction of heat would leave a poor thermoelectric."]}, "run_times": {"this_property": ["r²SCAN single point, 2 runs (10 atoms): 7 s (45 k-points) and 16 s (162 k-points) on 4 vCPUs (AMD EPYC).", "r²SCAN single point with band energies (10 atoms, 90 k-points, bands at 170 k-points): 16 s on 16 vCPUs (AMD EPYC).", "r²SCAN single point with band energies, 3 runs (10 atoms, 90 k-points): from 12 s (bands at 15 k-points) to 17 s (bands at 45 k-points) on 4 vCPUs (AMD EPYC), summing to 43 s.", "r²SCAN+SOC single point with band energies, 13 runs (10 atoms, 72 k-points): from 9 s (bands at 23 k-points) to 41 s (bands at 87 k-points) on 16 vCPUs, summing to 5.3 min.", "Gaussian-process model of a hybrid's correction to the bands, 3 runs: 2 to 3 s each on 4 vCPUs (AMD EPYC), summing to 7 s.", "HSE06+SOC single point with band energies, 2 runs (10 atoms, 20 k-points, light settings): 2.0 min (bands at 12 k-points) and 2.2 min (bands at 18 k-points) on 16 vCPUs (Intel Xeon).", "BoltzTraP2, band interpolation and Boltzmann transport (10 atoms, 6 bands, 753 irreducible k-points): 24 s on 4 vCPUs (AMD EPYC).", "BoltzTraP2, band interpolation and search for valleys (10 atoms, 6 bands, 753 irreducible k-points): 21 s on 4 vCPUs (AMD EPYC).", "Together these used 2.8 vCPU-hours."]}}